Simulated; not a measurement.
{"formula": "KYP2Se6", "space_group": "P2_12_12_1", "property": "Bader charges", "method": {"name": "r²SCAN+rVV10, with Bader's analysis of the density", "program": "our DFT code", "known_error": "In our tests on over 100 crystals, our DFT code's and VASP's mean charges of an element differed by 0.01 e in the median, and by about 0.3 e at most, in perchlorates, where our DFT code's match a calculation with all the electrons."}, "notes": ["Sites are numbered by element in the order of the structure's list, and are given only where an element's atoms differ by 0.05 e or more.", "A Bader charge is not an oxidation state: in a salt it's usually smaller, and in an alloy it also counts how the atoms share the space.", "Our own script averages the atoms' charges, and gives any maximum of the density on a bond between two like atoms of a non-metal or metalloid to those atoms.", "The remaining notes are on the crystal's structure and ground state.", "The gap in r²SCAN+rVV10 is typically 20 to 30% too narrow, by our tests."], "values": {"mean_charges_e": {"K": 0.85, "Y": 1.96, "P": 0.41, "Se": -0.6}, "charges_of_unlike_sites_e": {"Se1": -0.67, "Se2": -0.66, "Se3": -0.52, "Se4": -0.56, "Se5": -0.57, "Se6": -0.64}, "mean_basin_volumes_Å3": {"K": 23.5, "Y": 15.5, "P": 14.9, "Se": 33.2}}, "structure": {"cell": {"a": 6.743, "b": 7.414, "c": 21.551}, "sites": [["K", "4a", 0.1205, 0.02, 0.4959], ["Y", "4a", 0.2162, 0.1784, 0.2511], ["P", "4a", 0.176, 0.4467, 0.3906], ["P", "4a", 0.1913, 0.3284, 0.8354], ["Se", "4a", 0.0671, 0.8735, 0.3324], ["Se", "4a", 0.0782, 0.8647, 0.169], ["Se", "4a", 0.089, 0.7381, 0.6268], ["Se", "4a", 0.1087, 0.7674, 0.8819], ["Se", "4a", 0.1165, 0.5416, 0.4828], ["Se", "4a", 0.1297, 0.4509, 0.7433]], "relaxed_in": "r²SCAN+rVV10", "starting_structure": "a measured one from the Crystallography Open Database"}, "ground_state": {"method": "r²SCAN+rVV10", "program": "our DFT code", "energy_above_hull_meV_per_atom": 0, "magnetic_order": "none"}, "run_times": {"this_property": ["Our DFT code, r²SCAN+rVV10 single point with Bader charges (40 atoms, 40 k-points): 53 s on 16 vCPUs (AMD EPYC)."]}}